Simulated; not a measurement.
{"formula": "Sr2Ge2Se5", "space_group": "P2_1/c", "property": "relaxed structure and formation energy", "method": {"name": "r²SCAN+rVV10", "program": "dft", "known_error": "On compounds with a large volume per atom in our tests, it missed measured formation enthalpies by 0.06 eV per atom and volumes by 1.7% on average. Its competing phases and elements may have used any of our builds. Put on one zero, their energies agreed within 0.13 meV per atom in nine of ten, but about one magnetic run in fifty ended in another state."}, "notes": ["A learned potential took the relaxation's first steps, and DFT finished it. No distortion of lower symmetry was looked for, except any that an order of spins or orbitals brings, so the crystal may be unstable against one.", "The hull is built from a list of measured and predicted phases of these elements, in the same method. Most of those were relaxed by a learned potential and then loosely by DFT, which in a few left the potential's cell as it was.", "A label such as Sr1 counts that element's sites, in the structure's order.", "The formation energy is relative to fcc Sr (ferromagnetic in r²SCAN+rVV10, unlike the real metal; the moments lower that metal by about 8 meV per Sr atom), diamond Ge and trigonal Se.", "Our list of phases has no other structure of this formula, so none was compared.", "The gap in r²SCAN+rVV10 is typically 20 to 30% too narrow, by our tests."], "structure": {"cell": {"a": 8.451, "b": 12.29, "c": 12.094, "beta": 130.58}, "sites": [["Sr", "4e", 0.0142, 0.1625, 0.4685], ["Sr", "4e", 0.4597, 0.6971, 0.5211], ["Ge", "4e", 0.1589, 0.0507, 0.1638], ["Ge", "4e", 0.4861, 0.0195, 0.6879], ["Se", "4e", 0.0656, 0.2056, 0.2214], ["Se", "4e", 0.0996, 0.0887, 0.9406], ["Se", "4e", 0.253, 0.5575, 0.9575], ["Se", "4e", 0.3224, 0.5079, 0.286], ["Se", "4e", 0.4776, 0.7125, 0.7928]], "relaxed_in": "r²SCAN+rVV10", "before_relaxation": {"source": "a calculated one from the Materials Project", "space_group": "P2_1/c", "cell": {"a": 8.525, "b": 12.393, "c": 12.203, "beta": 130.62}, "sites": [["Sr", "4e", 0.0127, 0.1621, 0.4672], ["Sr", "4e", 0.4628, 0.6977, 0.5227], ["Ge", "4e", 0.1589, 0.0506, 0.1624], ["Ge", "4e", 0.4861, 0.0188, 0.6887], ["Se", "4e", 0.0641, 0.2037, 0.2194], ["Se", "4e", 0.096, 0.0893, 0.9399], ["Se", "4e", 0.2546, 0.5584, 0.9605], ["Se", "4e", 0.3257, 0.5088, 0.2876], ["Se", "4e", 0.4813, 0.7103, 0.7953]]}}, "values": {"formation_energy_eV_per_atom": -1.252, "energy_above_hull_meV_per_atom": 0, "cohesive_energy_eV_per_atom": 4.09, "band_gap_eV": 1.63, "gap_is_direct": true, "least_direct_gap_eV": 1.63, "density_g_per_cm3": 4.98, "volume_Å3_per_atom": 26.5, "magnetic_order": "none", "dimensions_of_bonding": 3, "is_polar": false, "nearest_neighbours_Å": {"Ge–Se": 2.32, "Sr–Se": 3.07}, "neighbours": {"Sr1": "9 Se at 3.13 to 3.59 Å and 1 Ge at 3.50 Å", "Sr2": "8 Se at 3.07 to 3.69 Å [1 more Se at 4.32 Å]", "Ge1": "3 Se (1 at 2.33, 1 at 2.39 and 1 at 2.45 Å) and 1 Ge at 2.44 Å [GeSe₃, with angles of 95, 108 and 112°]", "Ge2": "3 Se (1 at 2.32, 1 at 2.36 and 1 at 2.38 Å) and 1 Ge at 2.44 Å [GeSe₃, with angles of 100, 103 and 119°]", "Se1, Se4 and Se5": "1 Ge at 2.33 to 2.38 Å and 4 Sr at 3.07 to 3.59 Å", "Se2": "2 Ge at 2.39 and 2.45 Å (85° apart) and 2 Sr at 3.21 and 3.69 Å", "Se3": "1 Ge at 2.32 Å and 3 Sr (1 at 3.19, 1 at 3.32 and 1 at 3.43 Å)"}, "lowest_mixture_of_other_formulas": [{"formula": "Sr2GeSe4", "space_group": "Ama2", "share_of_atoms": 0.778, "formation_energy_eV_per_atom": -1.513, "structure_is_from": "the Materials Project"}, {"formula": "GeSe", "space_group": "R-3m", "share_of_atoms": 0.222, "formation_energy_eV_per_atom": -0.242, "structure_is_from": "Alexandria"}], "energy_above_that_mixture_meV_per_atom": -21}, "measured": ["Measured: density 4.992 g/cm³ (monoclinic, calculated from lattice parameters)."], "notes_on_the_results": {"notes": ["Through its 9 Se, Sr1 shares faces with 5 Sr and 1 Ge, edges with 2 Ge, and corners with 7 Sr and 3 Ge. Through its 8 Se, Sr2 shares faces with 4 Sr, edges with 1 Sr and 1 Ge, and corners with 7 Sr and 7 Ge. Through its 3 Se, Ge1 shares edges with 1 Sr and 1 Ge, and corners with 6 Sr. Through its 3 Se, Ge2 shares a face with 1 Sr, edges with 2 Sr, and corners with 4 Sr.", "The GeSe in the mixture lies 29 meV per atom below a measured form, which is in space group Pnma (COD 1528768).", "The relaxed crystal is itself among the listed phases, one from the Materials Project, and the Materials Project or the COD lists a sample in its space group.", "No moments survive from a start with parallel spins.", "The band gap is direct, at the zone-boundary point k = (0.5, 0, 0). Here k is in the reciprocal axes of the conventional cell."]}, "run_times": {"relaxation_and_ground_state": ["The learned potential PET-MAD, first guess at the structure, which DFT may not use (36 atoms): 14 s on 4 vCPUs (AMD EPYC).", "r²SCAN+rVV10 single point, 2 runs (36 atoms): 27 s (12 k-points, spin-polarised) and 41 s (54 k-points) on 16 vCPUs (AMD EPYC).", "r²SCAN+rVV10 relaxation (36 atoms, 12 k-points, 6 steps): 31 s on 16 vCPUs (AMD EPYC).", "r²SCAN+rVV10 single point with band energies, 3 runs (36 atoms, 12 k-points): from 29 s (bands at 22 k-points) to 52 s (bands at 54 k-points) on 16 vCPUs (AMD EPYC), summing to 2.0 min.", "Together these used 60 vCPU-minutes."]}}